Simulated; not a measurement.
{"material": "P6/mmm YB₂(11-20) on P6/mmm NdGa₂(10-12)", "family": "joints between two conductors", "design": {"substrate": "NdGa2", "film": "YB2", "fit": 1}, "method": "One abrupt interface between two stoichiometric slabs in vacuum, at 0 K, with the film strained to the substrate. Indices are on the axes of each space group's standard setting. Each crystal was relaxed beforehand in r²SCAN+rVV10 in VASP. The learned potential PET-MAD ranked its faces and endings, and with D3 chose the arrangement, and but for magnetic metals and some other magnets set the film's thinning and inner displacements and each slab's far face, which DFT holds as they are. r²SCAN+rVV10 in our DFT code (PAW, 480 eV, dipole correction) relaxed up to 6 Å on each side of the interface, and the same atoms of each slab alone, for up to three pairs of endings. The values are those of the pair with the highest work of separation less the cost of its two cuts, which is the potential's less what the bare slabs gain in DFT.", "check_against_measurements": {"summary": "The works were compared with published values for 30 pairs. The 6 pairs of solid elements, whose values rest on estimated surface energies, were 0.27 J/m² off (root mean square), but the 24 of a metal on a carbide, nitride or boride, mostly measured as liquid drops and then raised by 28% (the median by which the solid metals' calculated surface energies exceed their liquids' measured surface tensions), were 1.3 J/m² too high on average, and their differences hardly beat predicting none (1.15 against 1.26 J/m²). The work functions of 41 faces, nearly all of elements, were 0.31 eV off, and 0.11 eV too low on average. Works between other compounds, and the distance, are unchecked. About a fifth of the library was added after this comparison: most of its magnets, ordered alloys and semimetals, every crystal of over 24 atoms, and those with Pr, Nd or a noble gas.", "properties": {"work of separation": {"bar": "missed, with an error in a change of 1.18 J/m², against a bar of 0.45 and 1.44 for predicting no change", "least_change_taken_as_resolved": "1.45 J/m²"}, "contact potential": {"bar": "missed, with an error in a change of 0.41 eV, against a bar of 0.30 and 0.82 for predicting no change", "least_change_taken_as_resolved": "0.45 eV"}}}, "warnings": ["The 4f electrons of Nd are held in the core, as for a trivalent atom, by pslibrary's PAW files with an added f projector that was set by agreement with VASP.", "Nothing tests how far the two crystals would react in time, or whether this interface could be grown. Other faces, endings or oxygen contents can give very different values."], "caution": "Some of these results are doubtful; see the notes after them.", "substrate": {"formula": "NdGa2", "space_group": "P6/mmm", "lattice_lengths_A": [4.232, 4.232, 4.293], "face": "(10-12)", "cells_in_the_ending": 1, "outer_planes_before_relaxing": "Ga, Ga at 0.6 Å, Nd at 1.2 Å, Ga at 1.9 Å", "on_the_relaxed_bare_face": "each element's outermost atom lies at a depth of 0.0 Å for Ga and 0.8 Å for Nd", "bare_work_function_eV": 4.26}, "film": {"formula": "YB2", "space_group": "P6/mmm", "lattice_lengths_A": [3.296, 3.296, 3.86], "face": "(11-20)", "cells_in_the_ending": 1, "outer_planes_before_relaxing": "YB₂, YB₂ at 1.6 Å", "on_the_relaxed_bare_face": "each element's outermost atom lies at a depth of 0.0 Å for Y and 0.4 Å for B", "note": "The lattice lengths are the unstrained crystal's, and the bare levels the strained film's.", "bare_work_function_eV": 3.07}, "fit": "5 cells of YB₂(11-20) on 3 of NdGa₂(10-12), with [1-10-2] along [4-2-2-3], in 107.8 Å² and 168 atoms; the film is strained by −0.2% and −1.9% in the plane and +0.4% along its normal", "values": {"work_of_separation_J_per_m2": 2.22, "shortest_distance_across_A": 2.0, "contact_potential_eV": -1.19}, "standard_errors": {"work_of_separation_J_per_m2": 0.03, "contact_potential_eV": 0.73, "shortest_distance_across_A": 0.08}, "definitions": {"work_of_separation_J_per_m2": "The energy to part the interface into two relaxed slabs, with the film still strained.", "shortest_distance_across_A": "The shortest distance between an atom of the substrate and one of the film.", "contact_potential_eV": "The film's work function less the substrate's, on the bare faces that join.", "standard_errors": "Rough allowances for tied endings, a field in a slab, charge in r²SCAN's bands or a semimetal's gap on the k-mesh. They aren't statistical, and leave out the method's own error."}, "search": ["the learned potential PET-MAD, with D3's dispersion, relaxed 32 placings of 2 pairs of endings, and has a work of separation of 2.26 J/m² for this one", "NdGa₂ ends, before relaxing and in one cell of its face, in Ga, Ga at 0.6 Å, Nd at 1.2 Å, Ga at 1.9 Å", "YB₂ ends, before relaxing and in one cell of its face, in YB₂, YB₂ at 1.6 Å", "the potential has no spin, and was given La in place of Nd"], "other_endings": ["in the same DFT with NdGa₂ ending in Nd, Ga at 0.6 Å, Ga at 1.2 Å, Nd at 1.9 Å, which ranks 0.06 J/m² behind: contact potential +0.28 eV and work of separation 2.16 J/m², with a bare work function of 2.79 eV for NdGa₂ and B–Ga nearest across (its joined cell's furthest atom, of Nd, moved 2.09 Å; less sure, for a rearranged joined cell)", "another pair of endings ties with the first, in this ranking or in the potential's alone, so its values could have come first"], "bonding": "shortest distance across 2.00 Å (B–Ga, the film's atom first); contacts within 1.17 times their covalent radii and 0.7 Å of both atoms' shortest: B–Ga 4.6 per nm² at 2.00–2.26 Å, B–Nd 3.7 per nm² at 2.74–3.28 Å, Y–Ga 9.3 per nm² at 2.80–3.42 Å, Y–Nd 2.8 per nm² at 3.01–3.26 Å", "structure": {"cell_A": [[4.232, 8.495, 0.0], [-8.464, 8.495, 0.0], [0.0, 0.0, 38.4]], "symbols": "Nd Ga Ga Nd Ga Ga Nd Ga Ga Nd Ga Ga Nd Ga Ga Nd Ga Ga Nd Ga Ga Nd Ga Ga Nd Ga Ga Nd Ga Ga Nd Ga Ga Nd Ga Ga Nd Ga Ga Nd Ga Ga Nd Ga Ga Nd Ga Ga Nd Ga Ga Nd Ga Ga Nd Ga Ga Nd Ga Ga Nd Ga Ga Y B B Y B B Y B B Y B B Y B B Y B B Y B B Y B B Y B B Y B B Y B B Y B B Y B B Y B B Y B B Y B B Y B B Y B B Y B B Y B B Y B B Y B B Y B B Y B B Y B B Y B B Y B B Y B B Y B B Y B B Y B B Y B B Y B B Y B B Y B B", "substrate_atoms": 63, "positions_from_the_learned_potential_A": [[-2.13, 11.79, 7.27], [-2.12, 8.43, 7.84], [-4.24, 9.72, 8.05], [-4.24, 6.53, 8.91], [-0.01, 11.82, 9.49], [-2.12, 12.9, 10.16], [-2.11, 9.71, 10.88], [-6.36, 6.52, 11.4], [-4.24, 16.05, 12.07], [-4.23, 4.34, 12.76], [-0.0, 9.64, 13.38], [-2.12, 10.69, 14.0], [-6.33, 7.51, 14.74], [-2.14, 12.91, 15.11], [-4.13, 13.75, 16.38], [-0.09, 10.53, 16.54], [-4.1, 7.54, 17.2], [-2.12, 8.11, 18.77], [-2.05, 14.59, 18.86], [-2.24, 10.5, 19.2], [-4.05, 12.38, 18.92], [-6.36, 11.79, 7.27], [-6.35, 8.43, 7.84], [-0.01, 1.22, 8.05], [-4.24, 15.03, 8.91], [-4.24, 11.82, 9.49], [2.11, 4.4, 10.16], [-6.35, 9.71, 10.88], [2.11, 6.52, 11.4], [-0.01, 7.56, 12.07], [-4.23, 12.83, 12.76], [-4.23, 9.64, 13.38], [-6.35, 10.69, 14.0], [2.15, 7.43, 14.72], [-6.29, 12.65, 15.59], [0.04, 5.42, 15.76], [-3.98, 10.5, 16.5], [-4.19, 16.14, 17.16], [-6.31, 8.84, 18.04], [2.08, 5.56, 18.74], [-6.32, 11.28, 18.05], [-0.06, 3.29, 19.41], [-2.13, 3.29, 7.27], [2.11, 8.43, 7.84], [-0.01, 9.72, 8.05], [-0.0, 6.53, 8.91], [-0.01, 3.32, 9.49], [-2.12, 4.4, 10.16], [2.12, 9.71, 10.88], [-2.12, 6.52, 11.4], [-4.24, 7.56, 12.07], [-0.0, 4.34, 12.76], [-0.0, 1.15, 13.38], [-2.12, 2.2, 14.0], [-2.09, 7.49, 14.58], [-2.16, 4.37, 15.12], [-4.31, 5.32, 16.02], [-0.21, 2.13, 16.49], [-0.08, 7.45, 17.25], [2.06, 8.51, 17.78], [-1.99, 5.16, 18.03], [1.91, 10.53, 19.21], [-0.06, 12.01, 19.17], [-0.24, 0.58, 31.13], [3.19, 6.43, 30.68], [-4.52, 13.42, 30.69], [-3.21, 15.02, 29.22], [-4.03, 12.44, 29.32], [2.7, 7.4, 29.32], [-0.24, 0.58, 27.65], [3.15, 6.52, 27.57], [-4.48, 13.32, 27.57], [-3.21, 15.02, 25.95], [-4.05, 12.47, 25.95], [2.72, 7.38, 25.95], [-0.25, 0.58, 24.25], [3.13, 6.53, 24.33], [-4.5, 13.32, 24.31], [-3.27, 15.0, 22.67], [-4.08, 12.46, 22.63], [2.71, 7.41, 22.56], [-1.97, 12.49, 21.12], [3.1, 6.47, 21.15], [-4.54, 13.41, 21.03], [-2.78, 5.67, 31.13], [0.65, 11.52, 30.68], [1.4, 10.02, 30.69], [-1.51, 3.13, 29.22], [1.89, 9.04, 29.32], [0.16, 12.5, 29.32], [-2.78, 5.68, 27.65], [0.61, 11.62, 27.57], [1.45, 9.93, 27.57], [-1.51, 3.13, 25.95], [1.88, 9.07, 25.95], [0.18, 12.47, 25.95], [-2.76, 5.68, 24.29], [0.62, 11.63, 24.33], [1.45, 9.93, 24.32], [-1.47, 3.15, 22.62], [1.89, 9.06, 22.58], [0.2, 12.49, 22.72], [-0.22, 0.45, 20.61], [0.63, 11.59, 21.26], [1.44, 10.04, 21.24], [-5.32, 10.77, 31.13], [-6.12, 8.12, 30.68], [-5.37, 6.62, 30.69], [-4.05, 8.22, 29.22], [-4.88, 5.64, 29.32], [-6.61, 9.1, 29.32], [-5.32, 10.77, 27.65], [-6.16, 8.22, 27.57], [-5.33, 6.53, 27.57], [-4.05, 8.22, 25.95], [-4.9, 5.67, 25.95], [-6.59, 9.07, 25.95], [-5.33, 10.77, 24.28], [-6.17, 8.21, 24.33], [-5.32, 6.52, 24.36], [-4.06, 8.23, 22.69], [-4.88, 5.68, 22.74], [-6.6, 9.06, 22.6], [-2.92, 5.74, 20.88], [-6.15, 8.04, 21.21], [-5.38, 6.55, 21.33], [0.6, 7.37, 31.13], [-0.19, 4.73, 30.68], [0.56, 3.22, 30.69], [1.87, 4.82, 29.22], [1.04, 2.24, 29.32], [-0.69, 5.71, 29.32], [0.6, 7.37, 27.65], [-0.24, 4.82, 27.57], [0.6, 3.13, 27.57], [1.87, 4.83, 25.95], [1.03, 2.28, 25.95], [-0.67, 5.68, 25.95], [0.6, 7.38, 24.24], [-0.23, 4.82, 24.3], [0.61, 3.12, 24.33], [1.88, 4.85, 22.63], [1.07, 2.23, 22.64], [-0.68, 5.71, 22.52], [-5.34, 10.63, 20.79], [-0.13, 4.77, 21.08], [0.67, 3.15, 21.29], [-1.93, 12.47, 31.13], [-2.73, 9.82, 30.68], [-1.98, 8.32, 30.69], [-0.67, 9.92, 29.22], [-1.49, 7.34, 29.32], [-3.22, 10.8, 29.32], [-1.94, 12.47, 27.65], [-2.78, 9.92, 27.57], [-1.94, 8.23, 27.57], [-0.67, 9.92, 25.95], [-1.51, 7.37, 25.95], [-3.21, 10.77, 25.95], [-1.94, 12.47, 24.32], [-2.8, 9.92, 24.33], [-1.94, 8.24, 24.31], [-0.66, 9.93, 22.66], [-1.51, 7.35, 22.54], [-3.25, 10.78, 22.66], [0.52, 7.53, 20.67], [-2.75, 9.9, 21.24], [-2.04, 8.34, 21.15]], "relaxed_positions_A": [[-2.13, 11.79, 7.27], [-2.12, 8.43, 7.84], [-4.24, 9.72, 8.05], [-4.24, 6.53, 8.91], [-0.01, 11.82, 9.49], [-2.12, 12.9, 10.16], [-2.11, 9.71, 10.88], [-6.36, 6.52, 11.4], [-4.24, 16.05, 12.07], [-4.23, 4.34, 12.76], [0.0, 9.64, 13.38], [-2.12, 10.69, 14.0], [-6.32, 7.5, 14.61], [-2.12, 12.91, 15.06], [-4.16, 13.84, 16.13], [-0.03, 10.57, 16.41], [-4.15, 7.62, 17.0], [-2.14, 8.18, 18.45], [-1.94, 14.46, 18.44], [-2.28, 10.59, 18.96], [-4.07, 12.45, 18.69], [-6.36, 11.79, 7.27], [-6.35, 8.43, 7.84], [-0.01, 1.22, 8.05], [-4.24, 15.03, 8.91], [-4.24, 11.82, 9.49], [2.11, 4.4, 10.16], [-6.35, 9.71, 10.88], [2.11, 6.52, 11.4], [-0.01, 7.56, 12.07], [-4.23, 12.83, 12.76], [-4.23, 9.64, 13.38], [-6.35, 10.69, 14.0], [2.12, 7.47, 14.59], [-6.31, 12.77, 15.34], [0.02, 5.44, 15.69], [-4.03, 10.55, 16.35], [-4.15, 16.19, 16.99], [-6.33, 8.83, 18.12], [2.11, 5.61, 18.5], [-6.34, 11.29, 17.85], [-0.01, 3.35, 19.18], [-2.13, 3.29, 7.27], [2.11, 8.43, 7.84], [-0.01, 9.72, 8.05], [-0.0, 6.53, 8.91], [-0.01, 3.32, 9.49], [-2.12, 4.4, 10.16], [2.12, 9.71, 10.88], [-2.12, 6.52, 11.4], [-4.24, 7.56, 12.07], [0.0, 4.34, 12.76], [0.0, 1.15, 13.38], [-2.12, 2.2, 14.0], [-2.12, 7.48, 14.53], [-2.15, 4.36, 15.1], [-4.27, 5.34, 15.92], [-0.23, 2.16, 16.37], [-0.08, 7.49, 17.09], [2.08, 8.52, 17.59], [-1.98, 5.17, 17.96], [1.94, 10.58, 18.92], [-0.07, 12.02, 19.0], [-0.33, 0.68, 30.91], [3.11, 6.52, 30.46], [-4.61, 13.52, 30.47], [-3.29, 15.12, 29.0], [-4.12, 12.53, 29.1], [2.62, 7.5, 29.09], [-0.33, 0.68, 27.42], [3.06, 6.62, 27.35], [-4.56, 13.42, 27.35], [-3.29, 15.12, 25.73], [-4.13, 12.57, 25.73], [2.63, 7.47, 25.73], [-0.33, 0.66, 24.02], [3.05, 6.61, 24.11], [-4.58, 13.43, 24.08], [-3.35, 15.11, 22.44], [-4.17, 12.57, 22.4], [2.6, 7.49, 22.33], [-2.04, 12.59, 20.9], [2.99, 6.54, 20.92], [-4.64, 13.48, 20.83], [-2.86, 5.77, 30.91], [0.57, 11.62, 30.46], [1.32, 10.12, 30.47], [-1.6, 3.22, 29.0], [1.81, 9.14, 29.1], [0.08, 12.6, 29.09], [-2.87, 5.77, 27.42], [0.52, 11.71, 27.35], [1.36, 10.03, 27.35], [-1.6, 3.22, 25.73], [1.79, 9.17, 25.73], [0.09, 12.57, 25.73], [-2.85, 5.79, 24.06], [0.54, 11.73, 24.11], [1.38, 10.03, 24.09], [-1.56, 3.25, 22.42], [1.81, 9.16, 22.35], [0.11, 12.6, 22.5], [-0.29, 0.54, 20.41], [0.56, 11.72, 21.05], [1.38, 10.15, 20.98], [-5.4, 10.87, 30.91], [-6.2, 8.22, 30.46], [-5.45, 6.72, 30.47], [-4.14, 8.32, 29.0], [-4.96, 5.74, 29.1], [-6.69, 9.2, 29.09], [-5.4, 10.87, 27.42], [-6.25, 8.32, 27.35], [-5.41, 6.63, 27.35], [-4.14, 8.32, 25.73], [-4.98, 5.77, 25.73], [-6.68, 9.17, 25.73], [-5.41, 10.86, 24.05], [-6.25, 8.29, 24.1], [-5.41, 6.63, 24.13], [-4.16, 8.33, 22.47], [-4.99, 5.79, 22.51], [-6.68, 9.16, 22.36], [-3.01, 5.89, 20.69], [-6.18, 8.14, 20.89], [-5.48, 6.63, 21.04], [0.52, 7.47, 30.91], [-0.28, 4.83, 30.46], [0.47, 3.32, 30.47], [1.79, 4.92, 29.0], [0.96, 2.34, 29.1], [-0.77, 5.8, 29.09], [0.52, 7.47, 27.42], [-0.32, 4.92, 27.35], [0.52, 3.23, 27.35], [1.79, 4.92, 25.73], [0.94, 2.37, 25.73], [-0.75, 5.77, 25.73], [0.52, 7.48, 24.02], [-0.32, 4.92, 24.09], [0.53, 3.22, 24.1], [1.77, 4.94, 22.43], [0.98, 2.34, 22.43], [-0.77, 5.81, 22.31], [-5.4, 10.76, 20.6], [-0.25, 4.87, 20.83], [0.55, 3.23, 21.09], [-2.02, 12.57, 30.91], [-2.82, 9.92, 30.46], [-2.07, 8.42, 30.47], [-0.75, 10.02, 29.0], [-1.58, 7.44, 29.1], [-3.31, 10.9, 29.09], [-2.02, 12.57, 27.42], [-2.86, 10.02, 27.35], [-2.02, 8.33, 27.35], [-0.75, 10.02, 25.73], [-1.59, 7.47, 25.73], [-3.29, 10.87, 25.73], [-2.03, 12.57, 24.09], [-2.87, 10.02, 24.11], [-2.02, 8.34, 24.09], [-0.72, 10.05, 22.45], [-1.6, 7.46, 22.35], [-3.31, 10.88, 22.44], [0.44, 7.62, 20.45], [-2.81, 9.99, 21.01], [-2.09, 8.45, 20.94]], "largest_force_eV_per_A": 0.079}, "notes_on_the_results": {"warnings": ["The joined cell has rearranged, moving an atom of Ga in NdGa₂ by 1.3 Å, and another search could end elsewhere."]}, "run_times": ["structure search with the learned potential PET-MAD and D3 (168 atoms): 307 s on 16 vCPUs (Intel Xeon).", "r²SCAN+rVV10 relaxation of a slab in our DFT code, 5 runs (63 to 168 atoms): 70 to 792 s each on 16 vCPUs (AMD EPYC, Intel Xeon).", "r²SCAN+rVV10 single point of a slab in our DFT code, 2 runs (168 atoms): 241 to 267 s each on 60 vCPUs (Intel Xeon).", "r²SCAN+rVV10 single point of a slab in our DFT code, 3 runs (63 to 105 atoms): 37 to 122 s each on 16 vCPUs (AMD EPYC)."]}